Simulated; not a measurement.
{"formula": "MgV2O4", "space_group": "P1", "property": "orbital make-up of the electronic states", "method": {"name": "r²SCAN+U (U = 1 eV on V), with Löwdin's projections of the states", "program": "our DFT code", "known_error": "In our tests on eleven compounds of Cr to Ni, VASP's U, which acts on other orbitals than our DFT code's, gave the d states 1 to 9 points more of the valence edge, in one made the lowest empty state another band's, and moved the d states' centre up by up to 0.4 eV and the anion's p down by up to 0.6 in the five where those were compared, while another choice of orbitals often changes a share by 10 to 60% of itself."}, "notes": ["Our DFT code projects the states on free atoms' orbitals, made orthogonal by Löwdin's method, and our own script averages over energy, so counts and shares are approximate.", "A shell's centre is the mean energy of the middle 80% of its filled states, over all its element's atoms, and its marks are the means around their 10% and 90% points. Its count includes its share of the bonds, so a formally empty shell has one too.", "What a shell has below the lowest energy that is counted, as in the 2s bands of N, O and F, is left out, so its count can be short.", "Energies are from the valence-band top, and states are counted down to −12 eV. A shell may have gaps between its marks, so its centre is a mean and needn't be a level. Weight in a distant band can pull a mark far out, and the centre too.", "The U lowers the filled states of the shell that it acts on and raises the empty ones, so these figures depend on its size.", "The shares of the highest filled and the lowest empty state are means over any states that are degenerate with them. Those within 0.3 eV can differ, since a flatter band nearby can outweigh that state.", "The rest of the states lies in shells that aren't named, such as most elements' outer s, or in no orbital, as between the atoms. Most metals' empty p shells aren't projected on, so their neighbours' counts and shares take in part of that weight.", "The remaining notes are on the crystal's structure and ground state.", "In our tests on oxides, the gap in r²SCAN with a U missed measured ones by 0.5 eV on average, and was about as often too wide as too narrow.", "r²SCAN+U can choose the wrong magnetic order, or give one to a crystal that really has none.", "With a U, an order of the d orbitals can distort a crystal far more than it really does."], "caution": "The crystal's structure or ground state is in some doubt; see the notes after the results.", "structure": {"cell": {"a": 5.936, "b": 5.938, "c": 14.663, "alpha": 89.62, "beta": 89.63, "gamma": 60.23}, "sites": [["Mg", "1a", 0, 0, 0], ["Mg", "1a", 0.0009, 0.9966, 0.6225], ["Mg", "1a", 0.3263, 0.3366, 0.3339], ["Mg", "1a", 0.3336, 0.3321, 0.7061], ["Mg", "1a", 0.6656, 0.6669, 0.0425], ["Mg", "1a", 0.9971, 0.0018, 0.3767], ["V", "1a", 0.0016, 0.4945, 0.4982], ["V", "1a", 0.1608, 0.1657, 0.1652], ["V", "1a", 0.1618, 0.674, 0.1643], ["V", "1a", 0.3332, 0.3332, 0.9561], ["V", "1a", 0.3358, 0.8324, 0.8313], ["V", "1a", 0.4983, 0.0007, 0.4984], ["V", "1a", 0.4982, 0.4945, 0.4976], ["V", "1a", 0.6632, 0.67, 0.2885], ["V", "1a", 0.669, 0.1668, 0.1649], ["V", "1a", 0.6689, 0.6633, 0.6643], ["V", "1a", 0.8309, 0.832, 0.8311], ["V", "1a", 0.8327, 0.334, 0.8311], ["O", "1a", 0.0133, 0.4995, 0.2447], ["O", "1a", 0.1546, 0.6839, 0.9096], ["O", "1a", 0.1663, 0.1513, 0.9108], ["O", "1a", 0.1697, 0.1847, 0.4213], ["O", "1a", 0.1769, 0.6449, 0.424], ["O", "1a", 0.3082, 0.8395, 0.0869], ["O", "1a", 0.3297, 0.331, 0.0865], ["O", "1a", 0.3377, 0.3183, 0.574], ["O", "1a", 0.3648, 0.8124, 0.5792], ["O", "1a", 0.4847, 0.0226, 0.2427], ["O", "1a", 0.4873, 0.4929, 0.2429], ["O", "1a", 0.5038, 0.5208, 0.7517], ["O", "1a", 0.515, 0.9752, 0.7546], ["O", "1a", 0.6377, 0.1805, 0.4215], ["O", "1a", 0.6605, 0.6755, 0.4189], ["O", "1a", 0.6738, 0.6602, 0.906], ["O", "1a", 0.6847, 0.1625, 0.9118], ["O", "1a", 0.8172, 0.3547, 0.5765], ["O", "1a", 0.8278, 0.8074, 0.5808], ["O", "1a", 0.8424, 0.8468, 0.0892], ["O", "1a", 0.846, 0.3083, 0.0886], ["O", "1a", 0.9719, 0.5054, 0.7505], ["O", "1a", 0.994, 0.0031, 0.7587], ["O", "1a", 0.9982, 0.006, 0.2416]], "relaxed_in": "r²SCAN+U (U = 1 eV on V)", "starting_structure": "a calculated one from the Materials Project"}, "values": {"filled_shells": {"V 3d": {"electrons_per_atom": 3.1, "centre_eV": -2.64, "lower_mark_eV": -6.1, "upper_mark_eV": -0.3}, "O 2p": {"electrons_per_atom": 5.2, "centre_eV": -4.6, "lower_mark_eV": -6.3, "upper_mark_eV": -2.9}}, "shares_within_0.3_eV_of_the_valence_band_top_percent": {"V 3d": 77, "O 2p": 21, "the rest": 2}, "shares_within_0.3_eV_of_the_conduction_band_bottom_percent": {"V 3d": 87, "O 2p": 11, "the rest": 2}, "shares_of_the_highest_filled_state_percent": {"V 3d": 74, "O 2p": 24, "the rest": 3}, "shares_of_the_lowest_empty_state_percent": {"V 3d": 89, "O 2p": 9, "the rest": 2}, "other_spins_edge_below_the_valence_band_top_eV": 0.08, "other_spins_edge_above_the_conduction_band_bottom_eV": 0.08, "top_and_bottom_have_opposite_spins": true}, "ground_state": {"method": "r²SCAN+U", "program": "our DFT code", "energy_above_hull_meV_per_atom": 27, "magnetic_order": "ferrimagnetic"}, "notes_on_the_results": {"notes": ["The remaining notes are on the crystal's structure and ground state.", "The crystal's relaxation began in space group P3m1 with 42 atoms in the primitive cell, and didn't keep that symmetry.", "The crystal lies 27 meV per atom above another structure of this formula, one from the Materials Project in space group I4_1/a.", "The electrons with a U may settle in several states, and this is the lowest that a search found in this cell."]}, "run_times": {"this_property": ["Our DFT code, r²SCAN+U single point with density of states (42 atoms, 108 k-points, 484-point k-mesh for the density of states, spin-polarised): 20 min on 16 vCPUs (AMD EPYC)."]}}